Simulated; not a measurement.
{"formula": "LiZnNbO4", "space_group": "P4_322", "property": "relaxed structure and ground state", "method": {"name": "B3LYP", "program": "dft", "in_general": "The crystal is relaxed with density functional theory in a plane-wave PAW code, using B3LYP, a hybrid functional that was fitted to molecules, with a fifth of exact exchange, with spin. DFT starts from a learned potential's guess (PET-MAD or PET-OMat) where that lies near the starting structure, and from the starting structure too where the guess goes far. A few collinear magnetic orders are tried wherever a moment survives, and the relaxation keeps the starting symmetry unless such an order lowers it. All this is at 0 K, for perfectly ordered crystals, without zero-point energy, spin–orbit coupling, a Hubbard U or long-range dispersion forces. Here r²SCAN relaxes each crystal first and searches its magnetic orders. B3LYP then relaxes it again on a coarser k-mesh, and its energy is corrected to the usual mesh by the change that r²SCAN shows between the two. In HSE06, where we tested it, that leaves an error of about 2 meV per atom in an insulator, and up to 20 in a metal. Where both functionals give a crystal no moments and a gap of over 0.15 eV, and r²SCAN shows that the coarser mesh displaces its structure, that is corrected in the same way."}, "structure": {"cell": {"a": 6.128, "c": 8.464}, "sites": [["Li", "4a", 0, 0.2114, 0], ["Zn", "4c", 0.2584, 0.2584, 0.625], ["Nb", "4b", 0.5, 0.215, 0], ["O", "8d", 0.0198, 0.2653, 0.2541], ["O", "8d", 0.2677, 0.4836, 0.0185]], "relaxed_in": "B3LYP", "starting_structure": "a measured one from the Crystallography Open Database", "before_relaxation": {"space_group": "P4_322", "cell": {"a": 6.08, "c": 8.399}, "sites": [["Li", "4a", 0, 0.2254, 0], ["Zn", "4c", 0.2619, 0.2619, 0.625], ["Nb", "4b", 0.5, 0.2156, 0], ["O", "8d", 0.0186, 0.2637, 0.2549], ["O", "8d", 0.2679, 0.4794, 0.0172]]}}, "values": {"volume_Å3_per_atom": 11.35, "density_g_per_cm3": 4.79, "formation_energy_eV_per_atom": -2.516, "band_gap_eV": 4.87, "least_direct_gap_eV": 4.97, "magnetic_order": "none"}, "measured": ["Measured at an unlisted temperature: a = 6.080 Å and c = 8.399 Å (Marin et al., Journal of Solid State Chemistry 113, 413, 1994; COD 1544336). The relaxed volume is 2.4% larger. In the measured cell, the relaxed fractional coordinates put every atom within 0.09 Å of its measured place."], "notes_on_the_results": {"notes": ["Relaxed LiZnNbO₄: space group P4_322, 28 atoms in the primitive cell, 11.35 Å³ per atom, 4.79 g/cm³", "Neighbours: Li has 6 O (2 at 2.01, 2 at 2.18 and 2 at 2.35 Å) [LiO₆ octahedron, uneven bonds, angles 78 to 108°]. Zn has 4 O at 1.99 Å [ZnO₄ tetrahedron]. Nb has 6 O (2 at 1.87, 2 at 1.99 and 2 at 2.18 Å) [NbO₆ octahedron, uneven bonds, angles 77 to 100°]. O1 has 1 Nb at 1.87 Å, 1 Zn at 1.99 Å and 2 Li at 2.01 and 2.18 Å. O2 has 2 Nb at 1.99 and 2.18 Å, 1 Zn at 1.99 Å and 1 Li at 2.35 Å. The shortest Li–Li distance is 2.80 Å, Li–Nb 3.06 Å, Nb–Nb 3.25 Å, Zn–Nb 3.42 Å, Li–Zn 3.45 Å and Zn–Zn 3.64 Å.", "Formation energy: −2.516 eV per atom, from bcc Li (space group Im-3m), hcp Zn (space group P6_3/mmc), bcc Nb (space group Im-3m) and O₂ molecules.", "Magnetism: no moments.", "r²SCAN had relaxed the crystal to 11.01 Å³ per atom.", "Band gap (B3LYP): 4.87 eV, indirect, from M to Γ. The least direct gap is 4.97 eV, at Γ. On this structure r²SCAN's gap is 3.41 eV, and its least direct gap is 3.53 eV."]}, "run_times": {"this_calculation": ["The learned potential PET-MAD, first guess at the structure, which DFT may not use (28 atoms): 12 s on 4 vCPUs (Intel Xeon).", "r²SCAN single point, 4 runs (28 atoms): from 11 s (18 k-points) to 23 s (108 k-points) on 4 vCPUs (AMD EPYC), summing to 70 s.", "r²SCAN relaxation (28 atoms, 36 k-points, 7 steps): 8 s on 16 vCPUs (AMD EPYC).", "B3LYP relaxation (28 atoms, 18 k-points, 7 steps): 50 s on 16 vCPUs (AMD EPYC).", "r²SCAN single point with band energies, 2 runs (28 atoms, 36 k-points): 7 s (bands at 22 k-points) and 12 s (bands at 64 k-points) on 16 vCPUs (AMD EPYC).", "r²SCAN single point with band energies (28 atoms, 36 k-points, bands at 12 k-points): 12 s on 4 vCPUs (AMD EPYC).", "B3LYP single point with band energies (28 atoms, 3×3×3 k-mesh, bands at 2 k-points): 35 s on 16 vCPUs (AMD EPYC).", "Together these used 36 vCPU-minutes."]}}